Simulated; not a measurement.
{"formula": "ZrNb4", "space_group": "C2/m", "property": "electric field gradients and quadrupole couplings", "method": {"name": "r²SCAN", "program": "dft", "known_error": "In our tests on 74 crystals, 83 quadrupole couplings of various elements lay typically 10% from the measured ones, and within 25% four times in five, though small ones can be far off."}, "notes": ["The gradients are for atoms at rest. Vzz is the tensor's principal value of largest size. A coupling is the size of eQVzz/h, for the isotope's tabulated quadrupole moment Q (Stone, IAEA, INDC(NDS)-0833, 2021). A site's number counts its element's sites in the structure's order."], "caution": "Some of these results are doubtful; see the notes after them.", "structure": {"cell": {"a": 13.957, "b": 4.645, "c": 2.946, "beta": 98.01}, "sites": [["Zr", "2a", 0, 0, 0], ["Nb", "4i", 0.2032, 0, 0.7986], ["Nb", "4i", 0.3958, 0, 0.5593]], "relaxed_in": "r²SCAN", "starting_structure": "a calculated one from the Alexandria database"}, "values": {"sites": {"Zr": {"Vzz_1e21_V_per_m2": 4.79, "asymmetry": 0.38, "isotope": "91Zr", "quadrupole_coupling_size_MHz": 20.4, "highest_NQR_line_MHz": 5.96}, "Nb1": {"Vzz_1e21_V_per_m2": -2.33, "asymmetry": 0.9, "Vzz_axis": "along c (towards a neighbouring Nb)", "isotope": "93Nb", "quadrupole_coupling_size_MHz": 18.0, "highest_NQR_line_MHz": 2.8}, "Nb2": {"Vzz_1e21_V_per_m2": 2.78, "asymmetry": 0.93, "Vzz_axis": "along b", "isotope": "93Nb", "quadrupole_coupling_size_MHz": 21.5, "highest_NQR_line_MHz": 3.32}}}, "ground_state": {"method": "r²SCAN", "program": "dft", "energy_above_hull_meV_per_atom": 64, "magnetic_order": "none"}, "notes_on_the_results": {"notes": ["By Löwdin's projections, Nb1's d orbitals hold 4.34 electrons, and dxy + dx²−y² − (dxz + dyz)/2 − dz² is +0.06, with z along the axis of Vzz; Nb2's d orbitals hold 4.38 electrons, and dxy + dx²−y² − (dxz + dyz)/2 − dz² is −0.07, with z along the axis of Vzz. These counts move charge from anions to cations, so they compare only between sites with like neighbours, and to about 0.03 electron. A positive imbalance makes Vzz more positive, but uneven p orbitals, which aren't counted, often outweigh it.", "At Zr, a coarser mesh of k-points may change the gradient by up to a quarter, or by 0.04 × 10²¹ V/m² where it is small.", "Where the asymmetry is near 1, Vzz's sign and axis say little.", "The remaining notes are on the crystal's structure and ground state.", "The crystal's relaxation began in space group P-1 with 5 atoms in the primitive cell, and ended within 0.03 Å of the higher symmetry of space group C2/m."]}, "run_times": {"this_property": ["r²SCAN single point with electric field gradients, 2 runs (5 atoms): 17 s (2,112 k-points) and 35 s (4,200 k-points) on 16 vCPUs (AMD EPYC).", "r²SCAN single point (5 atoms, 972 k-points): 16 s on 16 vCPUs (AMD EPYC).", "Together these used 18 vCPU-minutes."]}}